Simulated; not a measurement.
{"material": "amorphous Si₆₂Y₃₈ oxynitride with 37% N", "family": "silicate glasses and oxynitrides", "design": {"base": "Si", "second": "Y", "second_percent": 38, "third": null, "third_percent": 0, "fourth": null, "fourth_percent": 0, "nitrogen": 37}, "nominal_atomic_percent": {"N": 22.36, "O": 38.07, "Si": 24.53, "Y": 15.04}, "method": "One cell of this glass, which learned potentials quenched from the melt and DFT then relaxed. One cell's values scatter about the glass's. Springs kept the hot anions from pairing. So fast a quench leaves more disorder than a real glass has, and the composition may really crystallise or unmix. VASP then calculated the cells in r²SCAN+rVV10 at one k-point, without spin. A cell counts as relaxed if no force is over 0.15 eV/Å. A learned potential proposes how the ions follow a strain or a field, and directions in which it slides are pinned. That can leave one cell's modulus a fifth too high. The moduli are Voigt's averages, an upper bound. Neighbours are counted within 1.32 times the cation's usual distance to its three nearest anions, and their means are over the cations. The mean bond length averages each kind of bond's median. The formation energy is from the elements' crystals and molecules, whose runs had their own cutoff and k-meshes, with no correction. The electrons' responses are plain r²SCAN's. The spectrum is of independent electrons on a finer mesh, with the empty bands raised by HSE06's shift. Tauc's line is fitted where α is 30,000 to 200,000 per cm, and no gap is given where it ends well below the cells' lowest transitions. The index is at 633 nm, from ε∞ in a finite field, with that spectrum's dispersion.", "check_against_measurements": {"summary": "Against measurements on dense films and bulk glasses of oxides and oxynitrides, this method's mean error, and its root-mean-square error in a change, were: density 1% low and 5% (45 cases); Young's modulus 18% low and 21% (29 cases); index 1% high and 3% (34 cases); dielectric constant κ 3% low and 37% (76 cases); Tauc gap 13% low and 23% (31 cases, and 1 with no value). Over amorphous materials of all sorts, they were 1% high and 2% for 50 bond lengths, and 1% high and 13% for 53 coordination numbers. No formation energy or thermal conductivity was compared.", "properties": {"density": {"bar": "met", "least_change_taken_as_resolved": "12%"}, "Young's modulus": {"bar": "missed, with an error in a change of 21% (23% among films), against a bar of 11% and 64% for predicting no change", "least_change_taken_as_resolved": "26%"}, "refractive index": {"bar": "missed, with an error in a change of 4.1% among films, against a bar of 3.5% and 19% for predicting no change", "least_change_taken_as_resolved": "7%"}, "dielectric constant κ": {"bar": "missed, with an error in a change of 37% (45% among films), against a bar of 15% and 90% for predicting no change", "least_change_taken_as_resolved": "45%"}, "Tauc gap": {"bar": "missed, with an error in a change of 23%, against a bar of 9% and 39% for predicting no change", "least_change_taken_as_resolved": "26%"}, "mean bond length": {"bar": "missed, with an error in a change of 2.7% among films, against a bar of 2% and 22% for predicting no change", "least_change_taken_as_resolved": "4%"}, "mean coordination number": {"bar": "missed, with an error in a change of 13% (15% among films), against a bar of 10% and 69% for predicting no change", "least_change_taken_as_resolved": "17%"}}}, "atoms_in_the_cell": {"N": 21, "O": 37, "Si": 23, "Y": 15}, "density_g_per_cm3": 3.799, "youngs_modulus_gpa": 93.802, "mean_coordination": 4.789, "mean_bond_length_angstrom": 2.001, "formation_energy_ev_per_atom": -2.575, "bulk_modulus_gpa": 98.035, "shear_modulus_gpa": 34.987, "failures": [], "structure_from_the_learned_potential": {"cubic_cell_side_angstrom": 10.795, "positions_angstrom": {"N": [[8.921, 4.407, 10.38], [8.698, 3.748, 6.467], [1.26, 0.091, 7.023], [8.886, 9.114, 7.65], [10.201, 6.789, 10.582], [0.629, 4.55, 5.598], [6.112, 8.949, 7.061], [2.773, 5.279, 4.389], [1.009, 3.2, 3.165], [5.349, 0.321, 0.888], [4.638, 8.887, 9.947], [5.064, 6.496, 8.157], [7.954, 5.295, 3.548], [6.344, 4.388, 1.427], [4.488, 3.996, 10.269], [9.811, 9.205, 5.067], [1.002, 4.655, 9.846], [7.028, 10.325, 9.369], [3.905, 0.104, 6.626], [8.045, 10.323, 2.922], [6.458, 6.284, 5.884]], "O": [[3.706, 5.348, 1.8], [5.599, 6.447, 0.066], [2.318, 2.388, 9.101], [8.108, 1.742, 10.55], [2.18, 9.492, 5.01], [10.665, 2.229, 10.299], [9.215, 1.458, 4.854], [5.607, 10.111, 4.6], [7.266, 8.088, 1.198], [6.706, 3.316, 8.241], [7.78, 7.898, 3.885], [0.576, 5.85, 2.893], [2.989, 6.885, 10.126], [4.214, 8.144, 5.922], [8.936, 6.712, 5.894], [3.646, 9.765, 2.511], [2.82, 10.407, 0.14], [0.145, 7.806, 7.207], [2.342, 1.338, 4.638], [8.661, 1.345, 8.046], [10.132, 8.842, 2.429], [3.312, 3.82, 6.801], [2.354, 6.148, 7.022], [0.823, 0.445, 2.66], [9.385, 2.53, 1.754], [9.635, 10.483, 10.123], [1.91, 8.951, 9.123], [3.086, 1.561, 2.059], [6.667, 1.698, 6.363], [7.185, 2.79, 3.405], [9.887, 5.434, 8.055], [7.129, 7.646, 9.119], [0.17, 3.07, 7.803], [5.222, 4.497, 3.874], [1.914, 8.248, 0.99], [4.814, 7.1, 3.337], [4.823, 0.933, 9.196]], "Si": [[5.453, 10.44, 10.106], [2.356, 4.897, 6.006], [7.314, 9.059, 8.222], [2.893, 8.555, 10.458], [10.283, 4.248, 6.893], [7.703, 6.487, 4.748], [9.596, 8.157, 6.363], [8.96, 9.068, 3.589], [7.769, 2.549, 7.222], [8.397, 0.515, 9.477], [5.451, 7.322, 6.712], [4.156, 5.656, 3.422], [2.374, 0.159, 5.758], [3.722, 0.167, 1.443], [4.955, 5.054, 0.679], [6.634, 4.275, 3.087], [1.228, 4.712, 3.845], [5.478, 7.394, 9.551], [0.883, 3.059, 9.292], [9.31, 2.911, 0.191], [10.205, 5.342, 9.725], [4.978, 9.7, 6.013], [1.794, 1.723, 3.114]], "Y": [[9.426, 3.332, 3.875], [7.472, 5.444, 7.749], [1.45, 6.086, 0.876], [2.615, 0.309, 8.801], [8.137, 6.284, 1.153], [10.463, 8.552, 9.328], [9.985, 0.259, 6.416], [5.908, 2.505, 0.106], [4.771, 2.257, 7.379], [9.652, 0.198, 1.609], [7.123, 0.902, 4.303], [2.17, 8.302, 6.902], [3.214, 5.115, 8.855], [5.91, 8.893, 2.585], [1.506, 9.12, 2.993]]}}, "structure_relaxed_by_dft": {"cubic_cell_side_angstrom": 10.78, "positions_angstrom": {"N": [[8.883, 4.4, 10.334], [8.677, 3.736, 6.463], [1.266, 0.101, 7.013], [8.872, 9.101, 7.625], [10.172, 6.782, 10.568], [0.619, 4.555, 5.584], [6.094, 8.924, 7.066], [2.763, 5.294, 4.385], [1.009, 3.213, 3.136], [5.35, 0.318, 0.904], [4.644, 8.865, 9.963], [5.049, 6.481, 8.157], [7.936, 5.283, 3.541], [6.321, 4.371, 1.43], [4.461, 3.99, 10.255], [9.807, 9.179, 5.04], [0.989, 4.652, 9.83], [7.03, 10.297, 9.366], [3.905, 0.102, 6.621], [8.033, 10.314, 2.91], [6.448, 6.26, 5.881]], "O": [[3.691, 5.342, 1.805], [5.604, 6.426, 0.082], [2.327, 2.391, 9.08], [8.098, 1.731, 10.539], [2.185, 9.484, 5.002], [10.647, 2.227, 10.279], [9.212, 1.452, 4.837], [5.605, 10.08, 4.598], [7.245, 8.112, 1.17], [6.699, 3.292, 8.259], [7.759, 7.884, 3.87], [0.568, 5.879, 2.9], [2.999, 6.868, 10.128], [4.208, 8.12, 5.915], [8.922, 6.696, 5.879], [3.625, 9.753, 2.512], [2.818, 10.395, 0.139], [0.148, 7.792, 7.193], [2.361, 1.351, 4.622], [8.656, 1.337, 8.036], [10.111, 8.835, 2.403], [3.307, 3.817, 6.788], [2.339, 6.139, 7.02], [0.833, 0.449, 2.662], [9.366, 2.549, 1.747], [9.649, 10.473, 10.095], [1.927, 8.93, 9.104], [3.097, 1.576, 2.054], [6.656, 1.681, 6.366], [7.175, 2.777, 3.41], [9.865, 5.436, 8.037], [7.125, 7.612, 9.104], [0.179, 3.072, 7.783], [5.212, 4.484, 3.878], [1.902, 8.239, 0.989], [4.818, 7.091, 3.329], [4.824, 0.928, 9.194]], "Si": [[5.459, 10.419, 10.107], [2.346, 4.893, 5.998], [7.31, 9.036, 8.214], [2.899, 8.543, 10.451], [10.261, 4.244, 6.878], [7.685, 6.472, 4.738], [9.585, 8.14, 6.344], [8.942, 9.051, 3.57], [7.76, 2.535, 7.221], [8.393, 0.508, 9.465], [5.44, 7.295, 6.708], [4.15, 5.648, 3.423], [2.381, 0.171, 5.745], [3.718, 0.173, 1.444], [4.934, 5.038, 0.684], [6.622, 4.26, 3.085], [1.224, 4.72, 3.831], [5.47, 7.37, 9.551], [0.885, 3.056, 9.275], [9.29, 2.916, 0.178], [10.18, 5.338, 9.707], [4.97, 9.68, 6.013], [1.799, 1.738, 3.102]], "Y": [[9.411, 3.334, 3.871], [7.46, 5.43, 7.77], [1.44, 6.077, 0.881], [2.613, 0.311, 8.788], [8.109, 6.303, 1.138], [10.462, 8.539, 9.316], [9.983, 0.257, 6.394], [5.895, 2.507, 0.078], [4.756, 2.253, 7.372], [9.65, 0.221, 1.609], [7.107, 0.894, 4.301], [2.168, 8.288, 6.888], [3.197, 5.102, 8.844], [5.887, 8.898, 2.576], [1.483, 9.085, 3.0]]}}, "run_times": ["melt and quench on the learned potential PET-MAD-S 1.6 (with VASP's single points, to correct its pressure), 6 runs (96 to 104 atoms): 4,412 to 11,951 s each on 4 vCPUs (AMD EPYC).", "r²SCAN+rVV10 relaxation in VASP, 6 runs (96 to 104 atoms): 299 to 509 s each on 16 vCPUs (AMD EPYC).", "r²SCAN response to a field in VASP, 4 runs (96 to 104 atoms): 682 to 3,179 s each on 16 vCPUs (AMD EPYC, Intel Xeon).", "r²SCAN+rVV10 force constants in VASP, 4 runs (96 to 104 atoms): 408 to 770 s each on 16 vCPUs (AMD EPYC, Intel Xeon).", "r²SCAN+rVV10 elastic constants in VASP, 6 runs (96 to 104 atoms): 674 to 1,360 s each on 16 vCPUs (AMD EPYC).", "HSE06 levels in VASP, 4 runs (96 to 104 atoms): 152 to 299 s each on 16 vCPUs (AMD EPYC).", "r²SCAN optical spectrum in VASP, 4 runs (96 to 104 atoms): 585 to 991 s each on 16 vCPUs (AMD EPYC)."]}